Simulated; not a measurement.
{"formula": "CaNi5P3", "space_group": "Cmcm", "property": "relaxed structure and formation energy", "method": {"name": "r²SCAN", "program": "dft", "known_error": "On compounds other than oxides and halides in our tests, it missed measured formation enthalpies by 0.06 eV per atom and volumes by 1.6% on average. Its competing phases and elements may have used any of our builds. Put on one zero, their energies agreed within 0.13 meV per atom in nine of ten, but about one magnetic run in fifty ended in another state."}, "notes": ["A learned potential took the relaxation's first steps, and DFT finished it. No distortion of lower symmetry was looked for, except any that an order of spins or orbitals brings, so the crystal may be unstable against one.", "The hull is built from a list of measured and predicted phases of these elements, in the same method. Most of those were relaxed by a learned potential and then loosely by DFT, which in a few left the potential's cell as it was.", "In our tests the cohesive energies of 22 transition metals missed by 0.4 eV per atom on average, and a compound carries its elements' errors in proportion.", "The states at the Fermi level are averaged over about 0.1 eV.", "A label such as Ni1 counts that element's sites, in the structure's order.", "The formation energy is relative to fcc Ca, ferromagnetic fcc Ni and black P (measured enthalpies usually start from red P or else from white P, which lies higher).", "Our list of phases has no other structure of this formula, so none was compared."], "structure": {"cell": {"a": 3.538, "b": 11.588, "c": 11.409}, "sites": [["Ca", "4c", 0, 0.1602, 0.25], ["Ni", "4a", 0, 0, 0], ["Ni", "8f", 0, 0.1988, 0.5705], ["Ni", "8f", 0, 0.4513, 0.1449], ["P", "4c", 0, 0.8833, 0.25], ["P", "8f", 0, 0.3811, 0.5404]], "relaxed_in": "r²SCAN", "before_relaxation": {"source": "a calculated one from the Alexandria database", "space_group": "Cmcm", "cell": {"a": 3.569, "b": 11.694, "c": 11.508}, "sites": [["Ca", "4c", 0, 0.1598, 0.25], ["Ni", "4a", 0, 0, 0], ["Ni", "8f", 0, 0.1992, 0.5708], ["Ni", "8f", 0, 0.4509, 0.1452], ["P", "4c", 0, 0.8835, 0.25], ["P", "8f", 0, 0.3815, 0.5404]]}}, "values": {"formation_energy_eV_per_atom": -0.77, "energy_above_hull_meV_per_atom": 0, "cohesive_energy_eV_per_atom": 4.71, "band_gap_eV": 0.0, "states_at_fermi_level_per_eV_per_atom": 0.45, "unenhanced_sommerfeld_coefficient_mJ_per_K2_per_mol_of_atoms": 1.06, "density_g_per_cm3": 6.06, "volume_Å3_per_atom": 12.99, "magnetic_order": "none", "dimensions_of_bonding": 3, "is_polar": false, "nearest_neighbours_Å": {"Ni–P": 2.14, "Ca–P": 3.01}, "neighbours": {"Ca": "7 P (4 at 3.01, 2 at 3.13 and 1 at 3.21 Å) and 8 Ni (4 at 3.16 and 4 at 3.23 Å)", "Ni1": "4 P at 2.29 Å and 6 Ni (2 at 2.44 and 4 at 2.49 Å)", "Ni2": "4 P (1 at 2.14, 1 at 2.26 and 2 at 2.36 Å) and 5 Ni (1 at 2.44, 2 at 2.62 and 2 at 2.67 Å) [NiP₄ tetrahedron, uneven bonds, angles 97 to 124°]", "Ni3": "4 P (1 at 2.26 and 3 at 2.28 Å) and 5 Ni (1 at 2.40, 2 at 2.49 and 2 at 2.62 Å)", "P1": "6 Ni (2 at 2.26 and 4 at 2.28 Å) and 3 Ca (2 at 3.13 and 1 at 3.21 Å)", "P2": "7 Ni at 2.14 to 2.36 Å and 2 Ca at 3.01 Å"}, "shortest_distances_of_other_pairs_Å": {"Ca–Ca": 3.54}, "lowest_mixture_of_other_formulas": [{"formula": "Ca2Ni12P7", "space_group": "P-6", "share_of_atoms": 0.778, "formation_energy_eV_per_atom": -0.717, "structure_is_by_analogy": true}, {"formula": "Ca2Ni7P4", "space_group": "Pmn2_1", "share_of_atoms": 0.161, "formation_energy_eV_per_atom": -0.793, "structure_is_from": "the Materials Project"}, {"formula": "CaNi2P2", "space_group": "I4/mmm", "share_of_atoms": 0.062, "formation_energy_eV_per_atom": -0.927, "structure_is_from": "the Materials Project"}], "energy_above_that_mixture_meV_per_atom": -28}, "notes_on_the_results": {"notes": ["Through its 7 P, Ca shares faces with 2 Ca, edges with 14 Ni, and corners with 4 Ca and 18 Ni. Through its 4 P, Ni1 shares edges with 2 Ca and 8 Ni, and corners with 4 Ca and 8 Ni (Ni–P–Ni 129 to 135°). Through its 4 P, Ni2 shares edges with 3 Ca and 5 Ni, and corners with 3 Ca and 13 Ni (Ni–P–Ni 97 to 139°). Through its 4 P, Ni3 shares edges with 3 Ca and 6 Ni, and corners with 4 Ca and 10 Ni (Ni–P–Ni 102 to 140°).", "The relaxed crystal is itself among the listed phases, one built by analogy with a form of SrNi₅P₃.", "No lower state came from starting with parallel or opposed spins."]}, "run_times": {"relaxation_and_ground_state": ["The learned potential PET-OMat, first guess at the structure, which DFT may not use (18 atoms): 9 s on 4 vCPUs (AMD EPYC).", "r²SCAN single point, 2 runs (18 atoms): 24 s (48 k-points, spin-polarised) and 24 s (180 k-points, light settings) on 4 vCPUs (Intel Xeon).", "r²SCAN single point, 11 runs: from 11 s to 26 s (both of those: 18 atoms, 180 k-points, spin-polarised, light settings) on 16 vCPUs, summing to 2.9 min.", "r²SCAN relaxation (18 atoms, 192 k-points, 6 steps): 15 s on 16 vCPUs (AMD EPYC).", "r²SCAN single point with band energies (18 atoms, 192 k-points, bands at 198 k-points): 29 s on 16 vCPUs (AMD EPYC).", "Together these used 61 vCPU-minutes."]}}